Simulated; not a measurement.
{"formula": "Sr2ScO4", "space_group": "I4/mmm", "property": "electric field gradients and quadrupole couplings", "method": {"name": "r²SCAN", "program": "dft", "known_error": "In our tests on 74 crystals, none a known magnet or with a U, 83 quadrupole couplings lay typically 10% from the measured ones, but small ones can be far off, and in four salts with nearly degenerate d orbitals Fe's Mössbauer splittings were mostly 1.6 to 3 times too large."}, "notes": ["The gradients are for atoms at rest. Vzz is the tensor's principal value of largest size. A coupling is the size of eQVzz/h, for the isotope's tabulated quadrupole moment Q (Stone, IAEA, INDC(NDS)-0833, 2021). A site's number counts its element's sites in the structure's order.", "The gradients are those of the magnetic state, whose order, uneven filling of the orbitals or slight distortion can give a site a gradient or an asymmetry that the structure's symmetry forbids. Where it makes a site's atoms differ, the largest is given. An NQR line leaves out the hyperfine field of that order, which would split it.", "The remaining notes are on the crystal's structure and ground state.", "r²SCAN can give a metal moments that are too large, or that the real one lacks, and can choose the wrong order."], "caution": "Some of these results are doubtful; see the notes after them.", "structure": {"cell": {"a": 4.085, "c": 12.607}, "sites": [["Sr", "4e", 0, 0, 0.3598], ["Sc", "2a", 0, 0, 0], ["O", "4c", 0, 0.5, 0], ["O", "4e", 0, 0, 0.1673]], "relaxed_in": "r²SCAN", "starting_structure": "a calculated one from the Alexandria database"}, "values": {"sites": {"Sr": {"Vzz_1e21_V_per_m2": -6.33, "asymmetry": 0.0, "isotope": "87Sr", "quadrupole_coupling_size_MHz": 46.7, "highest_NQR_line_MHz": 7.78}, "Sc": {"Vzz_1e21_V_per_m2": 2.12, "asymmetry": 0.0, "Vzz_axis": "along c (towards a neighbouring O)", "isotope": "45Sc", "quadrupole_coupling_size_MHz": 11.3, "highest_NQR_line_MHz": 2.41}, "O1": {"Vzz_1e21_V_per_m2": 5.79, "asymmetry": 0.35, "isotope": "17O", "quadrupole_coupling_size_MHz": 3.58, "highest_NQR_line_MHz": 1.05}, "O2": {"Vzz_1e21_V_per_m2": -4.17, "asymmetry": 0.0, "isotope": "17O", "quadrupole_coupling_size_MHz": 2.58, "highest_NQR_line_MHz": 0.774}}}, "ground_state": {"method": "r²SCAN", "program": "dft", "energy_above_hull_meV_per_atom": 111, "magnetic_order": "ferromagnetic"}, "notes_on_the_results": {"notes": ["At Sr, O1 and O2, a coarser mesh of k-points may change the gradient by up to a quarter, or by 0.04 × 10²¹ V/m² where it is small.", "The remaining notes are on the crystal's structure and ground state.", "The crystal's carriers and moments are those of holes in its anions' p bands. A functional without exact exchange spreads such holes too far, and so can a hybrid on the same symmetric structure. A real crystal would probably trap them, on single anions or in bonds between two, and not be a magnetic metal."]}, "run_times": {"this_property": ["r²SCAN single point with electric field gradients, 2 runs (7 atoms, spin-polarised): 14 s (1,944 k-points) and 32 s (4,000 k-points) on 16 vCPUs (AMD EPYC)."]}}